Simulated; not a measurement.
{"formula": "Ba2InMoO6", "space_group": "R-3m", "property": "orbital make-up of the electronic states", "method": {"name": "r²SCAN+U (U = 2.7 eV on Mo), with Löwdin's projections of the states", "program": "our DFT code", "known_error": "In our tests on eleven compounds of Cr to Ni, VASP's U, which acts on other orbitals than our DFT code's, gave the d states 1 to 9 points more of the valence edge, in one made the lowest empty state another band's, and moved the d states' centre up by up to 0.4 eV and the anion's p down by up to 0.6 in the five where those were compared, while another choice of orbitals often changes a share by 10 to 60% of itself."}, "notes": ["Our DFT code projects the states on free atoms' orbitals, made orthogonal by Löwdin's method, and our own script averages over energy, so counts and shares are approximate.", "A shell's centre is the mean energy of the middle 80% of its filled states, over all its element's atoms, and its marks are the means around their 10% and 90% points. Its count includes its share of the bonds, so a formally empty shell has one too.", "What a shell has below the lowest energy that is counted, as in the 2s bands of N, O and F, is left out, so its count can be short.", "Energies are from the valence-band top, and states are counted down to −12 eV, or −17 for Ba 5p and In 5s. A shell may have gaps between its marks, so its centre is a mean and needn't be a level. Weight in a distant band can pull a mark far out, and the centre too.", "The U lowers the filled states of the shell that it acts on and raises the empty ones, so these figures depend on its size.", "The shares of the highest filled and the lowest empty state are means over any states that are degenerate with them. Those within 0.3 eV can differ, since a flatter band nearby can outweigh that state.", "The rest of the states lies in shells that aren't named, such as most elements' outer s, or in no orbital, as between the atoms. Most metals' empty p shells aren't projected on, so their neighbours' counts and shares take in part of that weight.", "The empty d shell of Ba is projected on for the shares, and not for the counts.", "The d shell of Ba is wide enough to take in part of the neighbours' states, so its weight in the filled states can be too high.", "These states are calculated without spin–orbit coupling, which would split Ba 5p and In 5p.", "The remaining notes are on the crystal's structure and ground state.", "The gap in r²SCAN+U may be too narrow, but a U on Mo or W can also open a gap in a crystal that is really a metal.", "r²SCAN+U can choose the wrong magnetic order, or give one to a crystal that really has none.", "A U can give moments to a compound with one d electron that really has none, as it does the metal SrVO₃, and VO₂, whose ions really pair."], "caution": "The crystal's structure or ground state is in some doubt; see the notes after the results.", "structure": {"cell": {"a": 5.946, "c": 29.203}, "sites": [["Ba", "6c", 0, 0, 0.1303], ["Ba", "6c", 0, 0, 0.2816], ["In", "6c", 0, 0, 0.4054], ["Mo", "3a", 0, 0, 0], ["Mo", "3b", 0, 0, 0.5], ["O", "18h", 0.1551, 0.8449, 0.4597], ["O", "18h", 0.1566, 0.8434, 0.0382]], "relaxed_in": "r²SCAN+U (U = 2.7 eV on Mo)", "starting_structure": "a calculated one from the Alexandria database"}, "values": {"filled_shells": {"Ba 5p": {"electrons_per_atom": 5.9, "centre_eV": -12.61, "lower_mark_eV": -12.8, "upper_mark_eV": -12.0}, "In 5s": {"electrons_per_atom": 0.5, "centre_eV": -6.97, "lower_mark_eV": -7.9, "upper_mark_eV": -3.7}, "In 5p": {"electrons_per_atom": 0.7, "centre_eV": -4.93, "lower_mark_eV": -6.2, "upper_mark_eV": -3.0}, "Mo 4d": {"electrons_per_atom": 3.5, "centre_eV": -5.05, "lower_mark_eV": -6.8, "upper_mark_eV": -1.0}, "O 2p": {"electrons_per_atom": 5.0, "centre_eV": -3.61, "lower_mark_eV": -5.8, "upper_mark_eV": -2.2}}, "shares_within_0.3_eV_of_the_valence_band_top_percent": {"Mo 4d": 47, "O 2p": 42, "Ba 5d": 5, "In 5p": 1, "the rest": 4}, "shares_within_0.3_eV_of_the_conduction_band_bottom_percent": {"Mo 4d": 63, "O 2p": 26, "Ba 5d": 4, "In 5p": 2, "the rest": 4}, "shares_of_the_highest_filled_state_percent": {"Mo 4d": 48, "O 2p": 44, "Ba 5d": 5, "the rest": 3}, "shares_of_the_lowest_empty_state_percent": {"Mo 4d": 66, "O 2p": 21, "In 5p": 3, "Ba 5d": 3, "the rest": 6}, "other_spins_edge_below_the_valence_band_top_eV": 1.93, "other_spins_edge_above_the_conduction_band_bottom_eV": 0.52, "top_and_bottom_have_opposite_spins": false}, "ground_state": {"method": "r²SCAN+U", "program": "our DFT code", "energy_above_hull_meV_per_atom": 73, "magnetic_order": "ferromagnetic"}, "notes_on_the_results": {"notes": ["The highest energy at which Ba 5p holds most of the states is −12.33 eV, and the next band begins 4.15 eV above that.", "The remaining notes are on the crystal's structure and ground state.", "The electrons with a U may settle in several states, and this is the lowest that a search found in this cell."]}, "run_times": {"this_property": ["Our DFT code, r²SCAN+U single point with density of states, 2 runs (20 atoms, 5×5×5 k-mesh, 11×11×11 k-mesh for the density of states, spin-polarised): 2.3 to 2.4 min each on 16 vCPUs (Intel Xeon).", "Of these, the runs added for the analysis of the shells (methods run: r²SCAN+U) used 37 vCPU-minutes.", "Of these, the runs added for the analysis of the band edges (methods run: r²SCAN+U) used 39 vCPU-minutes.", "A calculation may also rest on runs that weren't added for it."]}}